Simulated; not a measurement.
{"formula": "C11H13N5", "space_group": "P-1", "property": "electric field gradients and quadrupole couplings", "method": {"name": "r²SCAN+rVV10", "program": "dft", "known_error": "In our tests on 74 crystals, 83 quadrupole couplings of various elements lay typically 10% from the measured ones, and within 25% four times in five, though small ones can be far off."}, "notes": ["The gradients are for atoms at rest. Vzz is the tensor's principal value of largest size. A coupling is the size of eQVzz/h, for the isotope's tabulated quadrupole moment Q (Stone, IAEA, INDC(NDS)-0833, 2021). A site's number counts its element's sites in the structure's order.", "Our tests had no ²H, and no ¹⁴N in a molecule. Where water or a CH₃, NH₃ or NH₄ group turns, a measured coupling is an average, and can be far smaller.", "The remaining notes are on the crystal's structure and ground state.", "In a crystal of molecules, the gap in r²SCAN+rVV10 was typically 35 to 45% narrower than by G₀W₀ in our tests."], "structure": {"cell": {"a": 8.43, "b": 8.579, "c": 8.878, "alpha": 108.96, "beta": 97.17, "gamma": 112.11}, "sites": [["C", "2i", 0.0233, 0.3468, 0.2513], ["C", "2i", 0.0638, 0.248, 0.772], ["C", "2i", 0.0745, 0.1027, 0.8316], ["C", "2i", 0.2294, 0.3214, 0.4244], ["C", "2i", 0.2376, 0.1724, 0.961], ["C", "2i", 0.3323, 0.8398, 0.6379], ["C", "2i", 0.3634, 0.6777, 0.2027], ["C", "2i", 0.374, 0.2306, 0.0676], ["C", "2i", 0.3814, 0.0076, 0.6322], ["C", "2i", 0.4114, 0.9666, 0.17], ["C", "2i", 0.465, 0.7084, 0.8049], ["H", "2i", 0.0397, 0.9511, 0.1218], ["H", "2i", 0.0609, 0.8128, 0.3257], ["H", "2i", 0.0665, -0.0138, 0.7272], ["H", "2i", 0.0668, 0.3636, 0.8729], ["H", "2i", 0.1738, 0.2982, 0.7202], ["H", "2i", 0.2193, 0.7083, 0.5645], ["H", "2i", 0.2259, 0.6285, 0.134], ["H", "2i", 0.2924, 0.9066, 0.0681], ["H", "2i", 0.3213, 0.0569, 0.555], ["H", "2i", 0.3445, 0.655, 0.8438], ["H", "2i", 0.3695, 0.6532, 0.3156], ["H", "2i", 0.4273, 0.6071, 0.1259], ["H", "2i", 0.455, 0.6009, 0.6908], ["N", "2i", 0.0738, 0.6815, 0.8715], ["N", "2i", 0.1235, 0.3925, 0.3966], ["N", "2i", 0.3297, 0.2697, 0.4681], ["N", "2i", 0.4629, 0.8597, 0.7621], ["N", "2i", 0.4588, 0.8747, 0.2476]], "relaxed_in": "r²SCAN+rVV10", "starting_structure": "a measured one from the Crystallography Open Database"}, "values": {"sites": {"C1": {"Vzz_1e21_V_per_m2": -2.71, "asymmetry": 0.13}, "C2": {"Vzz_1e21_V_per_m2": 1.18, "asymmetry": 0.46}, "C3": {"Vzz_1e21_V_per_m2": 1.48, "asymmetry": 0.45}, "C4": {"Vzz_1e21_V_per_m2": -2.71, "asymmetry": 0.12}, "C5": {"Vzz_1e21_V_per_m2": -2.78, "asymmetry": 0.41}, "C6": {"Vzz_1e21_V_per_m2": -2.68, "asymmetry": 0.43}, "C7": {"Vzz_1e21_V_per_m2": 4.15, "asymmetry": 0.1}, "C8": {"Vzz_1e21_V_per_m2": -1.39, "asymmetry": 0.24}, "C9": {"Vzz_1e21_V_per_m2": -2.78, "asymmetry": 0.34}, "C10": {"Vzz_1e21_V_per_m2": -2.29, "asymmetry": 0.2}, "C11": {"Vzz_1e21_V_per_m2": 3.86, "asymmetry": 0.52}, "H1": {"Vzz_1e21_V_per_m2": 2.71, "asymmetry": 0.04, "isotope": "2H", "quadrupole_coupling_size_MHz": 0.187, "highest_NQR_line_MHz": 0.143}, "H2": {"Vzz_1e21_V_per_m2": 2.84, "asymmetry": 0.03, "isotope": "2H", "quadrupole_coupling_size_MHz": 0.197, "highest_NQR_line_MHz": 0.149}, "H3": {"Vzz_1e21_V_per_m2": 2.74, "asymmetry": 0.02, "isotope": "2H", "quadrupole_coupling_size_MHz": 0.19, "highest_NQR_line_MHz": 0.143}, "H4": {"Vzz_1e21_V_per_m2": 2.8, "asymmetry": 0.02, "isotope": "2H", "quadrupole_coupling_size_MHz": 0.193, "highest_NQR_line_MHz": 0.146}, "H5": {"Vzz_1e21_V_per_m2": 2.78, "asymmetry": 0.03, "isotope": "2H", "quadrupole_coupling_size_MHz": 0.192, "highest_NQR_line_MHz": 0.146}, "H6": {"Vzz_1e21_V_per_m2": 2.81, "asymmetry": 0.1, "isotope": "2H", "quadrupole_coupling_size_MHz": 0.194, "highest_NQR_line_MHz": 0.15}, "H7": {"Vzz_1e21_V_per_m2": 2.72, "asymmetry": 0.09, "isotope": "2H", "quadrupole_coupling_size_MHz": 0.188, "highest_NQR_line_MHz": 0.145}, "H8": {"Vzz_1e21_V_per_m2": 2.57, "asymmetry": 0.09, "isotope": "2H", "quadrupole_coupling_size_MHz": 0.178, "highest_NQR_line_MHz": 0.137}, "H9": {"Vzz_1e21_V_per_m2": 2.7, "asymmetry": 0.09, "isotope": "2H", "quadrupole_coupling_size_MHz": 0.186, "highest_NQR_line_MHz": 0.144}, "H10": {"Vzz_1e21_V_per_m2": 2.53, "asymmetry": 0.06, "isotope": "2H", "quadrupole_coupling_size_MHz": 0.175, "highest_NQR_line_MHz": 0.134}, "H11": {"Vzz_1e21_V_per_m2": 2.73, "asymmetry": 0.09, "isotope": "2H", "quadrupole_coupling_size_MHz": 0.188, "highest_NQR_line_MHz": 0.146}, "H12": {"Vzz_1e21_V_per_m2": 2.73, "asymmetry": 0.06, "isotope": "2H", "quadrupole_coupling_size_MHz": 0.189, "highest_NQR_line_MHz": 0.145}, "H13": {"Vzz_1e21_V_per_m2": 2.56, "asymmetry": 0.08, "isotope": "2H", "quadrupole_coupling_size_MHz": 0.177, "highest_NQR_line_MHz": 0.136}, "N1": {"Vzz_1e21_V_per_m2": -4.1, "asymmetry": 0.58, "Vzz_axis": "towards a neighbouring C", "isotope": "14N", "quadrupole_coupling_size_MHz": 2.02, "highest_NQR_line_MHz": 1.81}, "N2": {"Vzz_1e21_V_per_m2": 8.02, "asymmetry": 0.41, "Vzz_axis": "at 28° to its shortest bond (to C)", "isotope": "14N", "quadrupole_coupling_size_MHz": 3.96, "highest_NQR_line_MHz": 3.38}, "N3": {"Vzz_1e21_V_per_m2": -4.23, "asymmetry": 0.58, "Vzz_axis": "towards a neighbouring C", "isotope": "14N", "quadrupole_coupling_size_MHz": 2.09, "highest_NQR_line_MHz": 1.87}, "N4": {"Vzz_1e21_V_per_m2": -4.5, "asymmetry": 0.13, "Vzz_axis": "at 89° to its shortest bond (to C)", "isotope": "14N", "quadrupole_coupling_size_MHz": 2.22, "highest_NQR_line_MHz": 1.74}, "N5": {"Vzz_1e21_V_per_m2": -4.17, "asymmetry": 0.03, "Vzz_axis": "at 88° to its shortest bond (to C)", "isotope": "14N", "quadrupole_coupling_size_MHz": 2.06, "highest_NQR_line_MHz": 1.56}}}, "ground_state": {"method": "r²SCAN+rVV10", "program": "dft", "energy_above_hull_meV_per_atom": 290, "magnetic_order": "none"}, "notes_on_the_results": {"notes": ["By Löwdin's projections, N2's p orbital along the axis of Vzz holds 1.13 electrons, and the two across it 1.50 each on average; N3's p orbital along the axis of Vzz holds 1.45 electrons, and the two across it 1.22 each on average; N4's p orbital along the axis of Vzz holds 1.43 electrons, and the two across it 1.19 each on average. These counts move charge from anions to cations, so they compare only between sites with like neighbours, and to about 0.03 electron. In our tests such counts followed large changes of a gradient, but not always those of about 10%.", "The remaining notes are on the crystal's structure and ground state.", "Its volume ends 6% smaller than in the measured structure from which it began. The calculation leaves out thermal and zero-point expansion."]}, "run_times": {"this_property": ["r²SCAN+rVV10 single point with electric field gradients (58 atoms, 96 k-points): 19 s on 16 vCPUs (AMD EPYC).", "r²SCAN+rVV10 single point (58 atoms, 96 k-points): 41 s on 16 vCPUs (AMD EPYC).", "Together these used 16 vCPU-minutes."]}}